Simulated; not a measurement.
{"formula": "LiTlNpSe3", "space_group": "Cmcm", "property": "band gap", "method": {"name": "HSE06, without phonons or spin–orbit coupling", "program": "dft", "known_error": "We have no test on such magnets, and in our tests on four magnetic dioxides of actinides HSE06 missed the measured gap by 0.3 eV on average."}, "notes": ["The least direct gap is taken within one spin.", "Spin–orbit coupling, which is left out, may narrow this gap.", "In our tests on 202 insulators with thallium, it took 0.15 eV off the gap in the median, and up to 1.0.", "HSE06 with spin–orbit coupling isn't set up here for magnets.", "Coordinates of k are in the reciprocal axes of the conventional cell.", "The remaining notes are on the crystal's structure and ground state.", "A partly filled 5f shell has several states in r²SCAN, and a calculation can end in one that is up to 0.1 eV per atom above the lowest, with another gap and another ranking of the magnetic orders.", "The ground state's moments on neptunium are the spins alone, without the orbital moments that spin–orbit coupling brings. The real moments on neptunium, and their order, may be quite different, or they may vanish.", "r²SCAN puts the filled 5f levels of neptunium too high and the empty ones too low, so the real gap may be much wider than r²SCAN's.", "r²SCAN+rVV10 can choose the wrong magnetic order, or give one to a crystal that really has none."], "caution": "The crystal's structure or ground state is in some doubt; see the notes after the results.", "values": {"band_gap_eV": 1.5, "gap_type": "indirect", "valence_top_at": "Γ", "conduction_bottom_at": "zone-boundary point k = (0.5, 0.5, 0)", "least_direct_gap_eV": 1.9, "least_direct_gap_at": "zone-boundary point k = (0.5, 0.5, 0)", "band_gap_with_spin_orbit_eV": null}, "structure": {"cell": {"a": 4.198, "b": 13.794, "c": 10.937}, "sites": [["Li", "4c", 0, 0.4539, 0.25], ["Tl", "4c", 0, 0.7366, 0.25], ["Np", "4a", 0, 0, 0], ["Se", "4c", 0, 0.0575, 0.25], ["Se", "8f", 0, 0.3682, 0.0481]], "relaxed_in": "r²SCAN+rVV10", "starting_structure": "a calculated one from the Open Quantum Materials Database"}, "ground_state": {"method": "r²SCAN+rVV10", "program": "dft", "energy_above_hull_meV_per_atom": 16, "band_gap_eV": 0.74, "magnetic_order": "ferromagnetic", "kind_of_order_is_decided_in_this_method": false}, "notes_on_the_results": {"notes": ["Both edges belong to the majority spin.", "The remaining notes are on the crystal's structure and ground state.", "The magnetic order is undecided, since the states that were compared may fill their orbitals differently."]}, "run_times": {"this_property": ["HSE06 single point with band energies, with its SCF unconverged, 2 runs (12 atoms, 24 k-points, bands at 4 k-points, spin-polarised): 65 s to 2.6 min each on 16 vCPUs (Intel Xeon).", "PBEsol+U single point, 2 runs (12 atoms, 12 k-points, spin-polarised): 24 s to 3.1 min each on 4 vCPUs (Intel Xeon).", "PBEsol+U search for the lowest filling of the orbitals (12 atoms, 12 k-points, spin-polarised, light settings): 5.0 min on 4 vCPUs (Intel Xeon).", "HSE06 single point with band energies (12 atoms, 24 k-points, bands at 4 k-points, spin-polarised): 8.2 min on 16 vCPUs (AMD EPYC).", "Together these used 3.7 vCPU-hours."]}}